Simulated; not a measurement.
{"material": "amorphous La₅₁Si₄₁Ti₈ oxynitride with 27% N", "family": "silicate, aluminate and oxynitride glasses", "design": {"Al": 0, "Mg": 0, "Sr": 0, "La": 51, "Y": 0, "Sc": 0, "Ta": 0, "Ti": 8, "nitrogen": 27}, "nominal_atomic_percent": {"La": 20.1, "Si": 16.16, "Ti": 3.15, "O": 44.23, "N": 16.36}, "method": "A learned potential (a NEP fitted to r²SCAN) cooled 16 melts of about 400 atoms from 3659 K at 7 K/ps in LAMMPS. Anions were kept from pairing in the melts, and any percentage of N in the name is of the anions. The densities and neighbours are the potential's, at 300 K, over the 16 that stayed amorphous. The mean coordination counts the anions around a cation, which lie within 3.2 Å of La, 2.1 Å of Si and 2.55 Å of Ti, or 0.1 Å more for nitrogen. The neighbours are counted in the same way. The rest are means over small cells, which the potential quenched faster. r²SCAN in the DFT code relaxed the atoms without spin, in a cell whose volume the potential had set, and HSE06 was run on the result. A gap lies between a cell's highest filled and lowest empty levels at Γ, so tail and defect states count. The formation energy is from the elements' crystals and O₂ and N₂ molecules, with no correction. The quench is many orders of magnitude faster than any real melt's, and the glass has no hydrogen or pores, so a deposited film may be denser or lighter. This composition may crystallise, unmix or lose nitrogen when it is really melted.", "check_against_measurements": {"summary": "This method's density was compared with 56 measurements on bulk silicate, aluminate and oxynitride glasses, of which 23 were new after the potential's last refit. It was 4% low on average and 11% low at worst, in the only glass with Ta, and a change between two glasses was off by 3.7% (root mean square). Only one glass had Ti, and every one with nitrogen also had Mg, Sr, Sc, Y or La. The number density is the same quantity over the known mean mass, so it has the same errors. No deposited film was compared, and nor was any gap, formation energy or coordination number.", "properties": {"density": {"bar": "met", "least_change_taken_as_resolved": "8%"}, "number density": {"bar": "met", "least_change_taken_as_resolved": "8%"}}}, "density_g_per_cm3": {"mean": 4.881, "standard_error": 0.01}, "atoms_per_nm3": {"mean": 67.82, "standard_error": 0.148}, "mean_coordination": {"mean": 5.668, "standard_error": 0.016}, "formation_energy_ev_per_atom": {"mean": -2.835, "standard_error": 0.009}, "r2scan_gap_ev": {"mean": 2.926, "standard_error": 0.137}, "hse06_gap_ev": {"mean": 3.96, "standard_error": 0.136}, "each_glass_density_g_per_cm3": [4.87, 4.856, 4.82, 4.895, 4.878, 4.897, 4.877, 4.9, 4.961, 4.882, 4.834, 4.859, 4.897, 4.878, 4.96, 4.826], "neighbours": {"La": {"O": {"number": 5.546, "distance_angstrom": 2.568}, "N": {"number": 1.617, "distance_angstrom": 2.692}}, "Si": {"O": {"number": 2.352, "distance_angstrom": 1.656}, "N": {"number": 1.648, "distance_angstrom": 1.713}}, "Ti": {"O": {"number": 2.698, "distance_angstrom": 1.953}, "N": {"number": 1.98, "distance_angstrom": 1.964}}}, "small_cells": {"asked": 6, "relaxed": 6, "with_hse06": 6, "whose_relaxation_ended_early": 0, "with_crystalline_order": 0}, "run_times": ["a learned potential's quench at 7 K/ps in LAMMPS, 4 melts to a run, 4 runs (398 to 401 atoms): 3,267 to 4,232 s each on 4 vCPUs (AMD EPYC).", "a learned potential's quench of 6 small cells in LAMMPS (81 atoms): 221 s on 4 vCPUs (AMD EPYC).", "r²SCAN relaxation, 6 runs (79 to 81 atoms): 62 to 182 s each on 16 vCPUs (Intel Xeon).", "r²SCAN single point, 6 runs (79 to 81 atoms): 11 to 21 s each on 16 vCPUs (Intel Xeon).", "HSE06 single point, 6 runs (79 to 81 atoms): 24 to 40 s each on 16 vCPUs (AMD EPYC, Intel Xeon)."]}